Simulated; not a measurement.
{"formula": "La6Rh2Sn", "space_group": "C2/m", "property": "electric field gradients and quadrupole couplings", "method": {"name": "r²SCAN", "program": "dft", "known_error": "In our tests on 74 crystals, 83 quadrupole couplings of various elements lay typically 10% from the measured ones, and within 25% four times in five, though small ones can be far off."}, "notes": ["The gradients are for atoms at rest. Vzz is the tensor's principal value of largest size. A coupling is the size of eQVzz/h, for the isotope's tabulated quadrupole moment Q (Stone, IAEA, INDC(NDS)-0833, 2021). A site's number counts its element's sites in the structure's order.", "Spin–orbit coupling is left out, which can move the gradients at and beside Sn. In our tests it moved some heavy elements' by next to nothing, and Bi's in Bi₂Se₃ by over half."], "caution": "Some of these results are doubtful; see the notes after them.", "structure": {"cell": {"a": 11.052, "b": 5.155, "c": 9.402, "beta": 95.9}, "sites": [["La", "4i", 0.0846, 0, 0.3608], ["La", "4i", 0.3023, 0, 0.888], ["La", "4i", 0.3956, 0, 0.3334], ["Rh", "4i", 0.2589, 0, 0.6187], ["Sn", "2a", 0, 0, 0]], "relaxed_in": "r²SCAN", "starting_structure": "a calculated one from the Alexandria database"}, "values": {"sites": {"La1": {"Vzz_1e21_V_per_m2": -13.2, "asymmetry": 0.43, "Vzz_axis": "at 12° to its shortest bond (to Rh)", "isotope": "139La", "quadrupole_coupling_size_MHz": 65.5, "highest_NQR_line_MHz": 13.8}, "La2": {"Vzz_1e21_V_per_m2": 11.9, "asymmetry": 0.87, "Vzz_axis": "at 20° to its shortest bond (to Rh)", "isotope": "139La", "quadrupole_coupling_size_MHz": 59.4, "highest_NQR_line_MHz": 11.7}, "La3": {"Vzz_1e21_V_per_m2": -5.71, "asymmetry": 0.54, "Vzz_axis": "towards a neighbouring Rh", "isotope": "139La", "quadrupole_coupling_size_MHz": 28.4, "highest_NQR_line_MHz": 5.91}, "Rh": {"Vzz_1e21_V_per_m2": 17.4, "asymmetry": 0.35}, "Sn": {"Vzz_1e21_V_per_m2": -4.22, "asymmetry": 0.49}}}, "ground_state": {"method": "r²SCAN", "program": "dft", "energy_above_hull_meV_per_atom": 90, "magnetic_order": "none"}, "notes_on_the_results": {"notes": ["At Rh and Sn, a coarser mesh of k-points may change the gradient by up to a quarter, or by 0.04 × 10²¹ V/m² where it is small.", "Where the asymmetry is near 1, Vzz's sign and axis say little."]}, "run_times": {"this_property": ["r²SCAN single point with electric field gradients, 2 runs (9 atoms): 26 s (784 k-points) and 34 s (1,512 k-points) on 16 vCPUs (AMD EPYC)."]}}